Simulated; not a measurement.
{"formula": "SrPd2Bi2", "space_group": "C2/m", "property": "plasma frequency and Fermi velocity", "method": {"name": "r²SCAN+rVV10", "program": "The DFT code and BoltzTraP2 26.3.1", "known_error": "In our tests on 28 metals, its plasma frequencies missed the measured ones by 13% in the median and were mostly too high, most of all in the magnets Fe and FeSn, at 1.7 and 2.6 times the measured."}, "notes": ["BoltzTraP2 interpolated the bands from 475 irreducible k-points. The sums over the Fermi surface are at 300 K, without spin–orbit coupling. The plasma frequency is Drude's, unscreened. All electrons are taken to have one mean free path λ, which isn't calculated. Correlations that make electrons heavier are left out."], "caution": "The crystal's structure or ground state is in some doubt; see the notes after the results.", "structure": {"cell": {"a": 6.525, "b": 7.103, "c": 6.255, "beta": 117.91}, "sites": [["Sr", "2a", 0, 0, 0], ["Pd", "4h", 0, 0.2019, 0.5], ["Bi", "4i", 0.3997, 0, 0.7204]], "relaxed_in": "r²SCAN+rVV10", "starting_structure": "a calculated one from the Alexandria database"}, "values": {"plasma_frequency_eV": 4.41, "rms_fermi_velocity_1e5_m_per_s": 6.94, "resistivity_times_mean_free_path_1e-16_ohm_m2": 17.9, "lowest_plasma_frequency_eV": 4.21, "highest_plasma_frequency_eV": 4.68, "resistivity_times_mean_free_path_along_best_axis_1e-16_ohm_m2": 16.6, "resistivity_times_mean_free_path_along_worst_axis_1e-16_ohm_m2": 19.4}, "ground_state": {"method": "r²SCAN+rVV10", "program": "dft", "energy_above_hull_meV_per_atom": 26, "magnetic_order": "none"}, "notes_on_the_results": {"notes": ["The plasma frequency is 4.68 eV at 7° from [101], 4.31 along b and 4.21 at 10° from [10−1], with a root mean square of 4.41. On their own k-mesh, these sums have 0.40 states per eV and atom at the Fermi level.", "The resistivity times λ is 16.6 × 10⁻¹⁶ Ω m² at 6° from [101], 17.8 along b and 19.4 at 9° from [10−1], with a harmonic mean of 17.9.", "The remaining notes are on the crystal's structure and ground state.", "The crystal lies 26 meV per atom above another structure of this formula, one from the Materials Project in space group P2_1/m."]}, "run_times": {"this_property": ["r²SCAN+rVV10 single point with band energies, 3 runs (5 atoms, 360 k-points): from 5 s (bands at 171 k-points) to 9 s (bands at 475 k-points) on 16 vCPUs, summing to 22 s.", "BoltzTraP2, band interpolation and Boltzmann transport, 2 runs (5 atoms): 6 s (3 bands, 171 irreducible k-points) and 8 s (4 bands, 475 irreducible k-points) on 4 vCPUs (AMD EPYC).", "Together these used 6.8 vCPU-minutes."]}}